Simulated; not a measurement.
{"formula": "GaAsSeS3", "space_group": "P1", "property": "refractive index and optical absorption", "method": {"name": "r²SCAN+rVV10 by independent particles, moved to HSE06's gap, without excitons, local fields, phonons or spin–orbit coupling", "program": "dft", "known_error": "In our tests on 54 crystals with direct gaps over 1.2 eV, it missed the refractive index measured below the gap by 3% on average, while Abbe numbers were about a quarter too high, and absorption near the edge was often only half the measured."}, "notes": ["The onsets share the error of HSE06's gap. In our tests on 150 semiconductors to which it gave 1 to 4 eV, HSE06 missed the measured gap by 0.3 eV on average, and was up to about 1 eV too narrow in ionic ones.", "Coordinates of k are in the reciprocal axes of the conventional cell.", "The remaining notes are on the crystal's structure and ground state.", "The gap in r²SCAN+rVV10 is typically 20 to 30% too narrow, by our tests."], "values": {"refractive_index_at_long_wavelengths": 2.49, "electronic_permittivity": 6.22, "refractive_index_at_589_nm": 2.67, "refractive_index_at_589_nm_by_polarisation": {"at 32° from c": 2.63, "at 21° from b": 2.66, "at 30° from a": 2.72}, "birefringence_at_long_wavelengths": 0.09, "birefringence_at_589_nm": 0.094, "abbe_number": null, "onset_of_direct_absorption_at_1_per_μm_eV": 2.9, "onset_above_band_gap_eV": 0.61, "onset_of_direct_absorption_at_10_per_μm_eV": 3.14, "direct_absorption_at_589_nm_per_μm": 0, "efficiency_of_an_ideal_solar_cell_0.5_μm_thick_by_direct_absorption_percent": 4.7}, "structure": {"cell": {"a": 5.546, "b": 5.633, "c": 6.05, "alpha": 116.63, "beta": 117.24, "gamma": 90.12}, "sites": [["Ga", "1a", 0, 0, 0], ["As", "1a", 0.2551, 0.761, 0.5051], ["Se", "1a", 0.8611, 0.3949, 0.2396], ["S", "1a", 0.1485, 0.1177, 0.7575], ["S", "1a", 0.3689, 0.8701, 0.2549], ["S", "1a", 0.6107, 0.645, 0.7554]], "relaxed_in": "r²SCAN+rVV10", "starting_structure": "a calculated one from the Open Quantum Materials Database"}, "ground_state": {"method": "r²SCAN+rVV10", "program": "dft", "energy_above_hull_meV_per_atom": 87, "magnetic_order": "none"}, "notes_on_the_results": {"notes": ["Every transition is moved up by 0.75 eV, which makes the least direct gap 2.72 eV, as in HSE06. The band gap in HSE06 is 2.29 eV, and without phonons nothing is absorbed between the two.", "The transition across r²SCAN+rVV10's least direct gap, at the zone-boundary point k = (0, 0, 0.5), is weak: its Kane energy 2|p|²/m is 0.03 eV, as a mean over polarisations. The first transition at that point whose mean Kane energy is 1 eV or more lies 1.88 eV higher.", "Some polarisation reaches 1 per μm at 2.87 eV, and at 2.99 eV all of them do, a spread of 0.12 eV. The first polarisation lies at 22° from c and the last at 54° from b, 84° apart.", "Up to 10 eV, the mean ε₂, smoothed by 0.1 eV, has peaks of 3.8 at 3.6 eV, 9.9 at 6.2 eV and 6.0 at 9.3 eV.", "The mean index rises by 0.1744 from 656 to 486 nm, for an Abbe number of 9.6, which doesn't count, since the crystal absorbs at or near those wavelengths.", "Sunlight (AM1.5G) offers 9.1 mA/cm² above the band gap of 2.29 eV, of which a film 500 nm thick on a mirror, with no reflection at its front, absorbs 2.6 by direct transitions. With only the radiative loss of a perfect absorber with that gap, a film's efficiency would be 4.7%. With so indirect a gap a real film also absorbs with a phonon's help, as silicon does, and could be far more efficient."]}, "run_times": {"this_property": ["HSE06 single point with band energies (6 atoms, 4×4×4 k-mesh, bands at 3 k-points): 15 s on 16 vCPUs (AMD EPYC).", "r²SCAN+rVV10 single point with independent-particle optics (6 atoms, 120 k-points, 60-point k-mesh for the optics, 59 bands, k·p interpolation between the k-points): 32 s on 4 vCPUs (AMD EPYC).", "r²SCAN+rVV10 single point with independent-particle optics (6 atoms, 120 k-points, 1 k-point for the optics, 11 empty bands): 26 s on 4 vCPUs (AMD EPYC).", "Together these used 7.9 vCPU-minutes."]}}